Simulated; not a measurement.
{"formula": "RuB", "space_group": "P-6m2", "property": "shifts of the vibrations at Γ with pressure", "method": {"name": "harmonic modes at Γ, from force constants by perturbation theory in r²SCAN, in cells with 2% less and more volume, with the shape and atoms relaxed", "program": "The DFT code, with our own scripts for the modes and their slopes", "known_error": "In our only test on a metal, Sb, the slope was nearly twice the measured one, while in 14 insulators without moments, half of 62 measured slopes, all under 10 cm⁻¹ per GPa, were met within 0.4."}, "notes": ["A Grüneisen parameter is −d ln ν/d ln V, and a slope is that times the frequency over the bulk modulus, both at zero pressure and 0 K.", "In our tests, two codes' Grüneisen parameters differed by up to 0.15 for lines above 170 cm⁻¹, and mostly by up to 0.4 for those from 90 to 150, and none under 90 was compared.", "The k-points can move a metal's low modes far: in our tests a denser mesh raised one by half in one metal, and made a large imaginary one real in another."], "caution": "Some of these results are doubtful; see the notes after them.", "values": {"highest_mode_slope_cm-1_per_GPa": 2.9, "highest_mode_gruneisen_parameter": 1.7, "least_gruneisen_parameter_of_modes_from_50_cm-1": 1.7, "modes": [{"frequency_cm-1": 532, "symmetry": "A2″", "allowed_in": "infrared", "gruneisen_parameter": 2.43, "slope_cm-1_per_GPa": 4.0, "kinetic_energy_and_motion": "B 90%"}, {"frequency_cm-1": 544, "symmetry": "E′", "allowed_in": "Raman and infrared", "gruneisen_parameter": 1.7, "slope_cm-1_per_GPa": 2.9, "kinetic_energy_and_motion": "B 90%"}], "bulk_modulus_GPa": 322, "percent_change_of_axes_for_1_percent_of_volume": {"a": 0.37, "c": 0.26}}, "measured": ["Measured: bulk modulus 261 GPa (powder)."], "structure": {"cell": {"a": 2.857, "c": 2.845}, "sites": [["Ru", "1a", 0, 0, 0], ["B", "1d", "1/3", "2/3", 0.5]], "relaxed_in": "r²SCAN", "starting_structure": "a calculated one from the Materials Cloud three-dimensional crystals database, as copied in the data set Massive Atomic Diversity"}, "ground_state": {"method": "r²SCAN", "program": "dft", "energy_above_hull_meV_per_atom": 0, "magnetic_order": "none"}, "notes_on_the_results": {"notes": ["If it's really a metal, free electrons largely hide the infrared lines.", "A separate calculation of its harmonic spectrum, by frozen waves, found no imaginary mode at its own wavevectors."]}, "run_times": {"this_property": ["r²SCAN relaxation in a fixed cell, 5 runs (2 atoms, 23×23×23 k-mesh, 1 step): 8 s each on 4 vCPUs (AMD EPYC), summing to 40 s.", "r²SCAN DFPT Γ-point phonons with their ground state, 3 runs (2 atoms, 23×23×23 k-mesh): 35 to 36 s each on 16 vCPUs (AMD EPYC), summing to 1.8 min.", "Together these used 31 vCPU-minutes."]}}